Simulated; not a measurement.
{"formula": "Ba2Pt6CuSi", "space_group": "R-3m", "property": "plasma frequency and Fermi velocity", "method": {"name": "r²SCAN", "program": "The DFT code and BoltzTraP2 26.3.1", "known_error": "In our tests on 28 metals, its plasma frequencies missed the measured ones by 13% in the median and were mostly too high, most of all in the magnets Fe and FeSn, at 1.7 and 2.6 times the measured."}, "notes": ["BoltzTraP2 interpolated the bands from 288 irreducible k-points. The sums over the Fermi surface are at 300 K, without spin–orbit coupling. The plasma frequency is Drude's, unscreened. All electrons are taken to have one mean free path λ, which isn't calculated. Correlations that make electrons heavier are left out."], "values": {"plasma_frequency_eV": 2.58, "rms_fermi_velocity_1e5_m_per_s": 3.87, "resistivity_times_mean_free_path_1e-16_ohm_m2": 32.3, "lowest_plasma_frequency_eV": 1.15, "highest_plasma_frequency_eV": 3.06, "resistivity_times_mean_free_path_along_best_axis_1e-16_ohm_m2": 23.9, "resistivity_times_mean_free_path_along_worst_axis_1e-16_ohm_m2": 108}, "structure": {"cell": {"a": 6.834, "c": 15.419}, "sites": [["Ba", "6c", 0, 0, 0.1997], ["Pt", "18h", 0.1322, 0.8678, 0.621], ["Cu", "3a", 0, 0, 0], ["Si", "3b", 0, 0, 0.5]], "relaxed_in": "r²SCAN", "starting_structure": "a calculated one from the Alexandria database"}, "ground_state": {"method": "r²SCAN", "program": "dft", "energy_above_hull_meV_per_atom": 81, "magnetic_order": "none"}, "notes_on_the_results": {"notes": ["The plasma frequency is 3.06 eV in the ab plane and 1.15 along c, with a root mean square of 2.58. On their own k-mesh, these sums have 0.35 states per eV and atom at the Fermi level.", "The resistivity times λ is 23.9 × 10⁻¹⁶ Ω m² in the ab plane and 108 along c, with a harmonic mean of 32.3."]}, "run_times": {"this_property": ["r²SCAN single point with band energies (10 atoms, 6×6×6 k-mesh, bands at 44 k-points): 20 s on 4 vCPUs (Intel Xeon).", "r²SCAN single point with band energies, 4 runs (10 atoms, 6×6×6 k-mesh): from 14 s (bands at 116 k-points) to 33 s (bands at 320 k-points) on 16 vCPUs (Intel Xeon), summing to 97 s.", "BoltzTraP2, band interpolation and Boltzmann transport, 3 runs (10 atoms, 5 bands): from 3 s (44 irreducible k-points) to 3 s (288 irreducible k-points) on 4 vCPUs (AMD EPYC), summing to 9 s.", "Together these used 28 vCPU-minutes."]}}